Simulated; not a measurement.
{"formula": "Hf2FePd9", "space_group": "P4/mmm", "property": "electric field gradients and quadrupole couplings", "method": {"name": "r²SCAN", "program": "dft", "known_error": "In our tests on 74 crystals, none a known magnet or with a U, 83 quadrupole couplings lay typically 10% from the measured ones, but small ones can be far off, and in four salts with nearly degenerate d orbitals Fe's Mössbauer splittings were mostly 1.6 to 3 times too large."}, "notes": ["Spin–orbit coupling is left out, which can move the gradients at and beside Hf. In our tests it moved some heavy elements' by next to nothing, and Bi's in Bi₂Se₃ by over half.", "The gradients are those of the magnetic state, whose order, uneven filling of the orbitals or slight distortion can give a site a gradient or an asymmetry that the structure's symmetry forbids.", "The remaining notes are on the crystal's structure and ground state.", "r²SCAN can give a metal moments that are too large, or that the real one lacks, and can choose the wrong order."], "caution": "Some of these results are doubtful; see the notes after them.", "structure": {"cell": {"a": 3.951, "c": 11.793}, "sites": [["Hf", "2g", 0, 0, 0.3272], ["Fe", "1a", 0, 0, 0], ["Pd", "1c", 0.5, 0.5, 0], ["Pd", "2e", 0, 0.5, 0.5], ["Pd", "2h", 0.5, 0.5, 0.3318], ["Pd", "4i", 0, 0.5, 0.1625]], "relaxed_in": "r²SCAN", "starting_structure": "a calculated one from the Alexandria database"}, "values": {"sites": null}, "ground_state": {"method": "r²SCAN", "program": "dft", "energy_above_hull_meV_per_atom": 0, "magnetic_order": "antiferromagnetic"}, "notes_on_the_results": {"notes": ["The gradients are for atoms at rest. Vzz is the tensor's principal value of largest size, in 10²¹ V/m², and η its asymmetry. C_Q is the size of eQVzz/h, for ¹⁷⁷Hf, which has spin 7/2 and Q = +3370 mb (Stone, IAEA, INDC(NDS)-0833, 2021). A site's number counts its element's sites in the structure's order. None is given as a value, since a gradient at Hf didn't settle.", "The gradient at Hf didn't settle, since its Vzz of about +0.19 changes by 0.06 on a coarser mesh of k-points.", "Vzz at other sites: Fe +0.13, Pd1 −5.63, Pd2 −9.09, Pd3 −9.70, Pd4 −7.61.", "At another element's site that isn't called unsure, a coarser mesh of k-points may change the gradient by up to a quarter, or by 0.04 × 10²¹ V/m² where it is small."]}, "run_times": {"this_property": ["r²SCAN single point with electric field gradients, 2 runs (24 atoms, spin-polarised): 56 s (280 k-points) and 1.7 min (528 k-points) on 16 vCPUs (AMD EPYC)."]}}